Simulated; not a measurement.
{"formula": "CaAl3(BO3)4", "space_group": "R32", "property": "refractive index and optical absorption", "method": {"name": "r²SCAN by independent particles, moved to HSE06's gap, without excitons, local fields, phonons or spin–orbit coupling", "program": "dft"}, "notes": ["Coordinates of k are in the reciprocal axes of the conventional cell.", "The remaining notes are on the crystal's structure and ground state.", "By the formula's charges, its anions' p bands have holes, which r²SCAN tends to spread too far. A real crystal would probably trap those, on single anions or between two, and so have a wider gap.", "r²SCAN can choose the wrong magnetic order, or give one to a crystal that really has none."], "caution": "Some of these results are doubtful; see the notes after them.", "structure": {"cell": {"a": 9.276, "c": 7.329}, "sites": [["Ca", "3a", 0, 0, 0], ["Al", "9d", 0.5577, 0, 0], ["B", "3b", 0, 0, 0.5], ["B", "9e", 0.4409, 0, 0.5], ["O", "9e", 0.5902, 0, 0.5], ["O", "9e", 0.8518, 0, 0.5], ["O", "18f", 0.0355, 0.2218, 0.1925]], "relaxed_in": "r²SCAN", "starting_structure": "a calculated one from the Alexandria database"}, "values": {"refractive_index_at_589_nm": null, "onset_of_direct_absorption_at_1_per_μm_eV": null}, "ground_state": {"method": "r²SCAN", "program": "dft", "energy_above_hull_meV_per_atom": 44, "magnetic_order": "ferromagnetic", "kind_of_order_is_decided_in_this_method": false}, "notes_on_the_results": {"notes": ["The unshifted direct gap is under 0.15 eV. The dipoles grow as one over that gap, and a shift doesn't shrink them, so the absorption near the edge can be far too high. So none of the figures in these notes is given as a value.", "Optical spectrum by independent particles, in the DFT code with r²SCAN, without excitons, local fields, phonons or spin–orbit coupling. Every transition is moved up by 0.21 eV, which makes the least direct gap 0.31 eV, as in HSE06. The band gap in HSE06 is 0.28 eV, and without phonons nothing is absorbed between the two.", "The transition across r²SCAN's least direct gap, at the zone-boundary point k = (0, 1, 0.5), is weak: its Kane energy 2|p|²/m is 0.14 eV, as a mean over polarisations (0.21 across c and 0.00 along c). That is summed over the 2 transitions within about 0.03 eV of the lowest. No transition at that point up to 3.0 eV higher has a mean Kane energy of 1 eV. But absorption is strong just above that gap, from transitions at other k-points, so this one doesn't describe the edge, which is given no Kane energy.", "Averaged over polarisations, absorption reaches 1 per μm (10⁴ cm⁻¹) at 0.31 eV, which is 0.03 eV above the band gap of 0.28 eV, and 10 per μm at 0.41 eV. At 589 nm (2.10 eV) it is 3.5 per μm.", "Some polarisation reaches 1 per μm at 0.31 eV, and at 0.42 eV all of them do, a spread of 0.11 eV. By axis, it is first reached at 0.31 eV across c and 0.42 eV along c.", "Up to 7 eV, the mean ε₂ has peaks of 40 at 0.5 eV, 0.77 at 1.9 eV and 0.19 at 4.7 eV.", "With the ions held, the mean permittivity is 21.58 in the static limit, for a long-wave index of 4.65 and a birefringence of 3.585. At 589 nm the mean refractive index is 1.31 (1.12 across c and 1.64 along c), with a birefringence of 0.525. That photon's energy lies above the direct gap, so the index there is the real part of a complex one, and can change fast with the wavelength. The mean index rises by 0.0972 from 656 to 486 nm, for an Abbe number of 3.2, which doesn't count, since the crystal absorbs at or near those wavelengths.", "Sunlight (AM1.5G) offers 69.0 mA/cm² above the band gap of 0.28 eV, of which a film 500 nm thick on a mirror, with no reflection at its front, absorbs 67.1. With only the radiative loss of a perfect absorber with that gap, the film's efficiency would be 4.1%.", "The shift exceeds the gap that it corrects, so the strength of the absorption near the edge is uncertain. In a magnet one shift for all transitions is crude, and those within an ion's own shell, which colour many such crystals, are missing. Local fields, which are strong in a molecule or a molecular ion, would lower the index most along its bonds, and can halve the birefringence.", "The remaining notes are on the crystal's structure and ground state.", "The magnetic order is undecided, since no order with opposed spins was tried."], "on_the_method": {"known_error": "Our tests don't cover a spectrum that fails its checks."}}, "run_times": {"this_property": ["HSE06 single point with band energies, 2 runs (20 atoms, 54 k-points, spin-polarised): 63 s (bands at 3 k-points) and 81 s (bands at 9 k-points) on 16 vCPUs (AMD EPYC).", "r²SCAN single point with independent-particle optics, 2 runs (20 atoms, 540 k-points, spin-polarised): 42 s (1 k-point for the optics, 28 empty bands) and 4.0 min (52 empty bands) on 16 vCPUs (AMD EPYC).", "Together these used 1.9 vCPU-hours."]}}